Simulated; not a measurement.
{"formula": "CsRbVSe3", "space_group": "C2/m", "property": "magnetic ground state among collinear orders", "method": {"name": "r²SCAN+rVV10", "program": "dft", "known_error": "On insulators without a U in our tests, it told rightly whether a magnet has a net moment or is an antiferromagnet in 124 of 135, missed measured ordered moments by 0.4 μB on average, and gave an order to 9 of 22 that really have none. Its competing phases and elements may have used any of our builds. Put on one zero, their energies agreed within 0.13 meV per atom in nine of ten, but about one magnetic run in fifty ended in another state."}, "notes": ["The moments are spins alone, and a site's is that within a sphere whose radius is about 0.4 of its atom's shortest bond.", "Without a U, the gap in r²SCAN+rVV10 of a compound with moments on an open d shell can be several times too narrow."], "caution": "Some of these results are doubtful; see the notes after them.", "structure": {"cell": {"a": 13.909, "b": 7.296, "c": 10.139, "beta": 126.08}, "sites": [["Cs", "4i", 0.2065, 0, 0.8219], ["Rb", "4i", 0.4159, 0, 0.6446], ["V", "4i", 0.1096, 0, 0.1704], ["Se", "4g", 0, 0.2538, 0], ["Se", "4i", 0.1099, 0, 0.3943], ["Se", "4i", 0.2975, 0, 0.2379]], "relaxed_in": "r²SCAN+rVV10", "starting_structure": "a calculated one from the Open Quantum Materials Database"}, "values": {"magnetic_order": "antiferromagnetic", "kind_of_order_is_decided_in_this_method": true, "net_moment_μB_per_formula_unit": 0.0, "site_moments_μB": {"V": [0.53, -0.53]}, "list_of_orders": [{"order": "the ground state's order (spins opposed in all of the V–V pairs at 3.06 Å, half at 6.54 Å and half at 7.44 Å)", "energy_meV_per_magnetic_atom": -73}, {"order": "spins opposed in all of the V–V pairs at 3.06 Å, none at 6.54 Å and none at 7.44 Å", "energy_meV_per_magnetic_atom": -72}, {"order": "spins opposed in all of the V–V pairs at 3.06 Å, none at 6.54 Å and all at 7.44 Å", "energy_meV_per_magnetic_atom": -72}, {"order": "spins opposed in all of the V–V pairs at 3.06 Å, all at 6.54 Å and all at 7.44 Å", "energy_meV_per_magnetic_atom": -72}, {"order": "parallel spins (1.0 μB on V)", "energy_meV_per_magnetic_atom": 0}]}, "ground_state": {"method": "r²SCAN+rVV10", "program": "dft", "energy_above_hull_meV_per_atom": 9}, "notes_on_the_results": {"notes": ["By their coarse meshes of k-points, the list's energies can be several meV off.", "Spins are opposed in all of the V–V pairs at 2.97 Å. The spins form (111) layers 1.9 to 2.4 Å apart, two up and two down.", "This is the lowest state found from 11 collinear starts. The list's distances and energies, per V, are from rougher runs with fewer k-points, on the structure relaxed from parallel spins. With the two compared states relaxed and with the full k-points, this state lies 89 meV per V below parallel spins. The list leaves out further states, from −72 up."]}}